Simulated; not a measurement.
{"film": "amorphous Ga–Zn oxide (Ga:Zn = 1:1)", "defect": "one H in an oxygen vacancy", "method": "Plane-wave PAW DFT in VASP 6.6.1, with the potentials In_d, Ga_d_GW, Zn, O and H, at 450 eV, in a periodic amorphous cell of about 72 metal atoms, made self-consistent at the one k-point (¼, ¼, ¼). Each run begins with a rough one in PBEsol, which in a charged cell gives a BRMIX warning, as it starts from neutral atoms. Every run is a single point at a structure that r²SCAN relaxed in our DFT code, in a cell that a learned potential had quenched. A defect's structure is a minimum from a search about one site. It needn't be the lowest there, nor its charge the stable one. The cell has one defect for about 100 O, and a uniform background cancels any charge. Its O are matched to the perfect film's by the least movement, which also names any vacant site, and a distance from the defect is from the nearest of that site and its H. r²SCAN and LAK are meta-GGAs, and HSE06 is a screened hybrid. A hyperfine coupling, as ESR or ENDOR sees it, is between the cell's one unpaired electron and a nucleus, with the atoms at rest, scalar relativity and no spin–orbit coupling. It has an isotropic (Fermi contact) part and a dipolar one, and its principal values include both. The core's polarisation is included for O, and left out for the metals. The nuclear g-factors are 5.586 for ¹H, −0.758 for ¹⁷O, 1.231 for ¹¹⁵In, 1.344 for ⁶⁹Ga and 0.350 for ⁶⁷Zn, from PySCF's table. An atom's spin is that within its own sphere, so the atoms' spins add up to less than one, and H's small sphere holds only about 37% of a neutral H atom's. The spread is the share of the atoms over which the spin lies, by the participation ratio of their spins' sizes. The pattern's standard deviation is that in field of all the ESR lines together, resolved splittings included, from the couplings of all the cell's In, Ga and H, taken as those isotopes, over all directions, at a g of 2 and in a much greater field. It isn't one line's width, and where one nucleus gives most of it, ESR may see separate lines. In, Ga and Zn count as bonded to O within 2.65, 2.35 and 2.5 Å, and to H within 2.45, 2.2 and 2.25, and H to O within 1.3.", "film's_making": "The film is modelled by 8 cubic, periodic and stoichiometric cells of 162 atoms, with no surface and no hydrogen of their own. A learned potential cooled each from a melt, at 10 K/ps from 1,900 to 700 K, at no pressure. r²SCAN relaxed the cells to zero pressure, though a cube keeps a shear stress of about 1 GPa, and aged them: it put a vacancy (neutral, and +2) or a proton at each O, or a hydride beside each metal atom, relaxed, undid that and relaxed again, and kept any form that was over 0.04 eV lower with no O–O or metal–metal bond. A wider search can still find lower ones. A sputtered or ALD film isn't made so, and its structure may differ.", "known_errors": "Such a form is almost never the stable one, and many sites have none. Of about 2,100, 99% lay over the mean of the two neighbouring charges in HSE06, and a neutral H atom by 1.7 to 3.2 eV. In eight small radicals in r²SCAN, each element's largest principal values were on average within 3% of those of PySCF with all electrons. In another, whose spin lies in a p orbital of O, r²SCAN's isotropic part there was 50% too large, and HSE06's 4%. At a Zn with spin in its d shell, the core's term that is left out can exceed the isotropic coupling. In six defects' cells in r²SCAN, four k-points moved the largest isotropic coupling by at most 3%, though in three the gap closed, so a larger cell, which wasn't tried, might not hold the electron so. LAK's and HSE06's values are at r²SCAN's structure, and would differ at their own. No second code has repeated a film.", "lab_check": "Against the largest principal values at ten nuclei, of interstitial Zn in ZnSe, H in CaF₂, muonium in MgO and the radicals ZnH, GaO and InO, HSE06's median miss was 5%, with eight within 30%, which passes our bars of 15% and three quarters. r²SCAN's was 5%, and LAK's 6%. But the only Ga and In among them, in GaO and InO, were 46 and 68% too small in HSE06, 30 and 44% in r²SCAN, and 10 and 12% in LAK. We found no measured coupling of a vacancy, or in a film.", "series": "Hyperfine couplings: single H atoms in oxygen vacancies in amorphous Ga–Zn oxide (Ga:Zn = 1:1)", "cell": {"name": "cell 5, site 101, from a later search", "atoms_with_no_defect": "Ga36 Zn36 O90", "side_Å": 12.7, "film's_density_g/cm³": 5.17}, "charge": "0", "hydrogen_is": "H on metal", "metals_about_the_vacant_site_in_the_perfect_film": "Ga2Zn", "atoms_within_4_Å_of_the_defect_or_described_below,_by_their_numbers_in_this_cell,_xyz_in_Å": "the vacant site: 0.00 -0.48 0.07; H 161: 0.00 0.00 0.00; Ga 26: 0.08 0.72 1.50; Ga 35: -1.32 0.33 -1.17; O 119: -2.68 0.14 0.07; O 93: 1.04 0.72 -2.38; O 156: -1.07 2.18 1.35; O 81: -1.48 -1.19 -2.22; O 135: 1.76 1.14 2.06; O 114: -0.80 -0.02 2.91; O 149: -1.45 2.07 -1.82; O 96: 1.18 2.88 -0.24; Zn 70: 1.66 -2.48 2.31; Zn 63: 0.69 2.64 -2.09; Ga 18: -2.83 1.50 1.31; Zn 43: 2.79 2.11 0.59; O 120: 1.71 -3.53 0.70; Zn 71: 2.97 0.32 -2.13; Ga 23: -0.19 -2.00 -3.27; O 131: 1.36 -2.60 -2.64; Ga 27: -0.09 3.69 0.77; O 75: -0.25 -2.99 2.97; Ga 3: -1.23 -1.60 3.68; Zn 68: 3.69 -1.26 3.49; Zn 44: -1.23 -4.08 1.64; Ga 29: 3.51 -0.36 6.27; O 116: 2.23 -0.48 4.85; O 109: 4.48 -3.01 3.00", "electrons": "one more than O²⁻, OH⁻, H⁻ and H₂ need", "spin's_spread": {"r²SCAN": 0.036, "LAK": 0.036, "HSE06": 0.031}, "atom_with_the_most_spin_in_its_sphere": {"r²SCAN": "Zn 70", "LAK": "Zn 70", "HSE06": "Zn 70"}, "nuclei,_which_are_any_H_and_the_atoms_with_the_most_spin_or_contact_density": [{"nucleus": "¹H of atom 161", "neighbours_(and_how_many_O_each_metal_has)": "Ga at 1.67 Å (3 O), Ga at 1.79 Å (3 O); nearest O at 2.68 and 2.70 Å", "spin_in_s,_p_and_d": {"r²SCAN": "0.001 0.000 0.000", "LAK": "0.001 0.000 0.000", "HSE06": "0.001 0.000 0.000"}, "isotropic_coupling_MHz": {"r²SCAN": 4.4, "LAK": 5.2, "HSE06": 3.4}, "principal_values_MHz": {"r²SCAN": [3.1, 3.1, 6.8], "LAK": [3.9, 4.0, 7.7], "HSE06": [2.1, 2.1, 6.0]}}, {"nucleus": "⁶⁷Zn of atom 70", "neighbours": "O at 1.92, 2.09 and 2.27 Å; nearest metal Zn at 2.65 Å", "from_the_defect_Å": 3.43, "in_the_perfect_film": "O at 1.90, 1.91 and 1.94 Å; nearest metal Zn at 2.83 Å", "moved_from_there_Å": 2.69, "spin_in_s,_p_and_d": {"r²SCAN": "0.156 0.075 -0.011", "LAK": "0.165 0.080 -0.015", "HSE06": "0.165 0.074 -0.007"}, "isotropic_coupling_MHz": {"r²SCAN": 721, "LAK": 736, "HSE06": 741}, "principal_values_MHz": {"r²SCAN": [710, 711, 743], "LAK": [724, 725, 759], "HSE06": [729, 730, 764]}}, {"nucleus": "⁶⁷Zn of atom 68", "neighbours": "O at 1.94, 1.98, 2.13 and 2.14 Å; nearest metal Zn at 2.65 Å", "from_the_defect_Å": 5.09, "in_the_perfect_film": "O at 1.93, 1.94, 2.05 and 2.09 Å; nearest metal Zn at 2.88 Å", "moved_from_there_Å": 0.1, "spin_in_s,_p_and_d": {"r²SCAN": "0.024 0.026 0.017", "LAK": "0.023 0.026 0.016", "HSE06": "0.028 0.029 0.015"}, "isotropic_coupling_MHz": {"r²SCAN": 108, "LAK": 97, "HSE06": 120}, "principal_values_MHz": {"r²SCAN": [100, 103, 122], "LAK": [89, 91, 111], "HSE06": [111, 114, 134]}}, {"nucleus": "¹⁷O of atom 116", "neighbours_(and_how_many_O_each_metal_has)": "Ga at 1.92 Å (4 O), Ga at 1.92 Å (4 O), Zn at 2.14 Å (4 O), Zn at 2.15 Å (5 O)", "from_the_defect_Å": 5.27, "in_the_perfect_film": "Ga at 1.92 Å (4 O), Ga at 1.92 Å (4 O), Zn at 2.05 Å (4 O), Zn at 2.35 Å (5 O)", "moved_from_there_Å": 0.13, "spin_in_s,_p_and_d": {"r²SCAN": "0.009 0.039 0.000", "LAK": "0.008 0.042 0.000", "HSE06": "0.009 0.036 0.000"}, "isotropic_coupling_MHz": {"r²SCAN": -80.0, "LAK": -78.6, "HSE06": -82.4}, "principal_values_MHz": {"r²SCAN": [-72.3, -72.4, -95.4], "LAK": [-71.0, -71.2, -93.7], "HSE06": [-74.8, -75.0, -97.4]}}, {"nucleus": "¹⁷O of atom 109", "neighbours_(and_how_many_O_each_metal_has)": "Ga at 1.85 Å (4 O), Zn at 1.98 Å (4 O), Zn at 2.00 Å (3 O), Zn at 2.27 Å (5 O)", "from_the_defect_Å": 5.92, "in_the_perfect_film": "Ga at 1.84 Å (4 O), Zn at 1.93 Å (4 O), Zn at 1.99 Å (3 O)", "moved_from_there_Å": 0.33, "spin_in_s,_p_and_d": {"r²SCAN": "0.006 0.041 0.000", "LAK": "0.005 0.042 0.000", "HSE06": "0.006 0.039 0.000"}, "isotropic_coupling_MHz": {"r²SCAN": -50.6, "LAK": -50.4, "HSE06": -52.0}, "principal_values_MHz": {"r²SCAN": [-42.4, -42.4, -67.0], "LAK": [-42.5, -42.8, -66.1], "HSE06": [-44.0, -44.0, -67.9]}}, {"nucleus": "⁶⁹Ga of atom 29", "neighbours": "O at 1.83, 1.85, 1.85 and 1.92 Å; nearest metal Zn at 2.71 Å", "from_the_defect_Å": 7.12, "in_the_perfect_film": "O at 1.83, 1.85, 1.87 and 1.92 Å; nearest metal Zn at 2.76 Å", "moved_from_there_Å": 0.04, "spin_in_s,_p_and_d": {"r²SCAN": "0.002 0.002 0.001", "LAK": "0.001 0.002 0.001", "HSE06": "0.002 0.002 0.001"}, "isotropic_coupling_MHz": {"r²SCAN": 33.9, "LAK": 28.2, "HSE06": 28.6}, "principal_values_MHz": {"r²SCAN": [32.1, 32.6, 37.0], "LAK": [26.3, 26.7, 31.5], "HSE06": [26.9, 27.4, 31.6]}}, {"nucleus": "⁶⁷Zn of atom 44", "neighbours": "O at 1.92, 1.98, 1.99 and 1.99 Å; nearest metal Zn at 2.97 Å", "from_the_defect_Å": 4.12, "in_the_perfect_film": "O at 1.92, 1.94, 1.98 and 1.99 Å; nearest metal Zn at 2.83 Å", "moved_from_there_Å": 0.33, "spin_in_s,_p_and_d": {"r²SCAN": "0.002 0.001 0.000", "LAK": "0.002 0.001 0.000", "HSE06": "0.002 0.001 0.000"}, "isotropic_coupling_MHz": {"r²SCAN": 9.4, "LAK": 8.1, "HSE06": 7.8}, "principal_values_MHz": {"r²SCAN": [9.0, 9.3, 9.9], "LAK": [7.8, 8.0, 8.6], "HSE06": [7.5, 7.7, 8.3]}}], "ESR_pattern's_standard_deviation_mT": {"whole": {"r²SCAN": 2.2, "LAK": 1.8, "HSE06": 1.8}, "without_the_nucleus_that_adds_most": {"r²SCAN": 1.7, "LAK": 1.4, "HSE06": 1.3}}, "run_times": ["r²SCAN single point with spin, and hyperfine couplings, in VASP (162 atoms): 1,472 s on 16 vCPUs (AMD EPYC).", "LAK single point with spin, and hyperfine couplings, in VASP (162 atoms): 1,150 s on 16 vCPUs (Intel Xeon).", "HSE06 single point with spin, and hyperfine couplings, in VASP (162 atoms): 3,509 s on 32 vCPUs (AMD EPYC)."]}